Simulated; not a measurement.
{"formula": "CH3EuO7S", "space_group": "P4_3", "property": "Bader charges", "method": {"name": "r²SCAN+rVV10, with Bader's analysis of the density", "program": "our DFT code", "known_error": "In our tests on over 100 crystals, our DFT code's and VASP's mean charges of an element differed by 0.01 e in the median, and by about 0.3 e at most, in perchlorates, where our DFT code's match a calculation with all the electrons."}, "notes": ["Sites are numbered by element in the order of the structure's list, and are given only where an element's atoms differ by 0.05 e or more.", "A Bader charge is not an oxidation state: in a salt it's usually smaller, and in an alloy it also counts how the atoms share the space.", "Our own script averages the atoms' charges, and gives any maximum of the density on a bond between two like atoms of a non-metal or metalloid to those atoms.", "The remaining notes are on the crystal's structure and ground state.", "r²SCAN puts Eu's filled 4f levels too high, which narrows the gap of a compound of divalent Eu or closes it, and its volume can be 5% too small. It also binds trivalent Eu too weakly, by about 0.6 eV for each Eu atom beyond its usual error, in our test against measurement.", "Beside the open 4f shell of trivalent Ce, Eu or Yb, the gap in r²SCAN+rVV10 usually opens at the 4f levels, and was 4 to 8 times too narrow in our tests on five oxides.", "r²SCAN+rVV10 can choose the wrong magnetic order, or give one to a crystal that really has none."], "caution": "The crystal's structure or ground state is in some doubt; see the notes after the results.", "values": {"mean_charges_e": {"Eu": 2.26, "H": 0.46, "C": 1.68, "S": 4.13, "O": -1.35}, "charges_of_unlike_sites_e": {"H1": 0.12, "H2": 0.63, "H3": 0.64, "O1": -1.29, "O2": -1.42, "O3": -1.4, "O4": -1.27, "O5": -1.42, "O6": -1.24, "O7": -1.42}, "mean_basin_volumes_Å3": {"Eu": 14.7, "H": 3.0, "C": 6.3, "S": 3.3, "O": 14.7}}, "structure": {"cell": {"a": 6.905, "c": 11.47}, "sites": [["Eu", "4a", 0.1214, 0.3785, 0], ["H", "4a", 0.0463, 0.8725, 0.9568], ["H", "4a", 0.179, 0.6074, 0.7776], ["H", "4a", 0.3881, 0.5523, 0.8202], ["C", "4a", 0.1303, 0.8758, 0.0379], ["S", "4a", 0.2249, 0.386, 0.3114], ["O", "4a", 0.0371, 0.8221, 0.332], ["O", "4a", 0.096, 0.3852, 0.2095], ["O", "4a", 0.1101, 0.4222, 0.4172], ["O", "4a", 0.1741, 0.7183, 0.0865], ["O", "4a", 0.1986, 0.6799, 0.5769], ["O", "4a", 0.2572, 0.5832, 0.8466], ["O", "4a", 0.3746, 0.5404, 0.2982]], "relaxed_in": "r²SCAN+rVV10", "starting_structure": "a measured one from the Crystallography Open Database"}, "ground_state": {"method": "r²SCAN+rVV10", "program": "our DFT code", "energy_above_hull_meV_per_atom": 43, "magnetic_order": "ferromagnetic"}, "notes_on_the_results": {"notes": ["The remaining notes are on the crystal's structure and ground state.", "Its Eu has a moment of about 6 μB, which marks it as trivalent, or nearly so. The real trivalent ion has no moment in its ground state, since its orbital moment, which is left out here, cancels its spin. r²SCAN+rVV10 also puts its one empty majority-spin 4f level at or just above the Fermi level, which closes any real gap or makes it far too narrow."]}, "run_times": {"this_property": ["Our DFT code, r²SCAN+rVV10 single point with Bader charges (52 atoms, 96 k-points, spin-polarised): 3.5 min on 16 vCPUs (AMD EPYC)."]}}